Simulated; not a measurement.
{"formula": "CuF", "space_group": "F-43m", "property": "relaxed structure and ground state", "method": {"name": "LAK", "program": "VASP 6.6.1", "in_general": "The crystal is relaxed with density functional theory in VASP, a plane-wave PAW code, using LAK, a meta-GGA functional, with spin. DFT starts from a learned potential's guess (PET-MAD or PET-OMat) where that lies near the starting structure, and from the starting structure too where the guess goes far. A few collinear magnetic orders are tried wherever a moment survives, and the relaxation keeps the starting symmetry unless such an order lowers it. All this is at 0 K, for perfectly ordered crystals, without zero-point energy, spin–orbit coupling, a Hubbard U or long-range dispersion forces. VASP gives the energies, forces and stresses, and our own optimiser moves the atoms and the cell, with the stress corrected for the finite cutoff.", "caveats": ["The ground state's runs didn't search the filling of the open d or f shell, so a state of lower energy, perhaps with a gap, may have been missed.", "This zinc-blende CuF rests on an early report, and its existence is doubted."]}, "caution": "Some of these results are doubtful; see the notes after them.", "values": {"volume_Å3_per_atom": 14.28, "density_g_per_cm3": 4.8, "formation_energy_eV_per_atom": -1.198, "band_gap_eV": 0.0, "magnetic_order": "ferromagnetic", "net_spin_moment_μB_per_formula_unit": 0.06, "largest_atomic_spin_moment_μB": 0.06}, "structure": {"cell": {"a": 4.852}, "sites": [["Cu", "4a", 0, 0, 0], ["F", "4c", 0.25, 0.25, 0.25]], "relaxed_in": "LAK", "starting_structure": "a calculated one from the Materials Project", "before_relaxation": {"space_group": "F-43m", "cell": {"a": 4.847}, "sites": [["Cu", "4a", 0, 0, 0], ["F", "4c", 0.25, 0.25, 0.25]]}}, "notes_on_the_results": {"notes": ["Relaxed CuF: space group F-43m, 2 atoms in the primitive cell, 14.28 Å³ per atom, 4.80 g/cm³", "Neighbours: Cu has 4 F at 2.10 Å [CuF₄ tetrahedron]. F has 4 Cu at 2.10 Å. The shortest Cu–Cu distance is 3.43 Å.", "Formation energy: −1.198 eV per atom, from fcc Cu (space group Fm-3m) and F₂ molecules.", "Magnetism: undecided, since the lowest states are too close to rank with confidence. The results here are for one of them, which is ferromagnetic, with a net moment of 0.06 μB per formula unit (μ₀M = 0.026 T). The moments within atomic spheres, whose radii are about 0.4 of each atom's shortest bond and so grow with it, are Cu 0.06 μB.", "This is the lowest state found from four collinear starts. On the structure relaxed from parallel spins, rougher runs with fewer k-points give the states these energies in meV per Cu: parallel, 0; no moments, +1.0. With each relaxed and with the full k-points, the best other state lies 0.6 meV per Cu higher.", "Band gap (LAK): none, so it is a metal. The spin polarisation at the Fermi level, averaged over about 0.1 eV, is 71%, in favour of the minority spin."]}, "run_times": {"this_calculation": ["The learned potential PET-MAD, first guess at the structure, which DFT may not use (2 atoms): 13 s on 4 vCPUs (Intel Xeon).", "VASP, LAK single point, 6 runs (light settings): from 14 s (2 atoms, 432 k-points) to 58 s (4 atoms, 256 k-points, spin-polarised) on 4 vCPUs (AMD EPYC), summing to 3.0 min.", "The learned potential PET-OMat, finite-difference Hessian to precondition DFT's relaxation, 3 runs (2 atoms): 10 to 11 s each on 4 vCPUs (Intel Xeon), summing to 31 s.", "VASP, LAK relaxation, 3 runs (2 atoms, 3 steps): from 2.3 min (16×16×16 k-mesh) to 5.1 min (16×16×16 k-mesh, spin-polarised) on 4 vCPUs (AMD EPYC), summing to 9.8 min.", "VASP, LAK single point with band energies (2 atoms, 16×16×16 k-mesh, bands at 132 k-points, spin-polarised): 2.9 min on 4 vCPUs (AMD EPYC).", "Together these used 66 vCPU-minutes."]}}